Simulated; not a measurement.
{"formula": "BaAg2TeSe4", "space_group": "I222", "property": "relaxed structure and formation energy", "method": {"name": "r²SCAN+rVV10", "program": "dft"}, "notes": ["A learned potential took the relaxation's first steps, and DFT finished it. No distortion of lower symmetry was looked for, except any that an order of spins or orbitals brings, so the crystal may be unstable against one.", "The values with spin–orbit coupling rest on a further run, with no atom moved. All the others leave it out.", "The hull is built from a list of measured and predicted phases of these elements, in the same method. Most of those were relaxed by a learned potential and then loosely by DFT, which in a few left the potential's cell as it was.", "In our tests the cohesive energies of 22 transition metals missed by 0.4 eV per atom on average, and a compound carries its elements' errors in proportion.", "The formation energy is relative to fcc Ag, bcc Ba, trigonal Te and trigonal Se.", "Our list of phases has no other structure of this formula, so none was compared.", "r²SCAN+rVV10 puts Cu's and Ag's filled d levels too high, so such a compound's gap is typically 0.6 to 1.1 eV too narrow, and can close."], "caution": "Some of these results are doubtful; see the notes after them.", "structure": {"cell": {"a": 7.12, "b": 7.593, "c": 8.395}, "sites": [["Ag", "4i", 0, 0, 0.321], ["Ba", "2b", 0.5, 0, 0], ["Te", "2d", 0, 0.5, 0], ["Se", "8k", 0.2152, 0.293, 0.1879]], "relaxed_in": "r²SCAN+rVV10", "before_relaxation": {"source": "a calculated one from the Alexandria database", "space_group": "I222", "cell": {"a": 7.143, "b": 7.784, "c": 8.664}, "sites": [["Ag", "4i", 0, 0, 0.3195], ["Ba", "2b", 0.5, 0, 0], ["Te", "2d", 0, 0.5, 0], ["Se", "8k", 0.214, 0.2985, 0.187]]}}, "values": {"formation_energy_eV_per_atom": -0.567, "energy_above_hull_meV_per_atom": 126, "cohesive_energy_eV_per_atom": 3.3, "band_gap_eV": 0.0, "states_at_fermi_level_per_eV_per_atom": 0.015, "unenhanced_sommerfeld_coefficient_mJ_per_K2_per_mol_of_atoms": 0.04, "density_g_per_cm3": 5.83, "volume_Å3_per_atom": 28.36, "magnetic_order": "none", "formation_energy_with_spin_orbit_eV_per_atom": -0.562, "band_gap_with_spin_orbit_eV": 0.0, "states_at_fermi_level_with_spin_orbit_per_eV_per_atom": 0.03, "dimensions_of_bonding": 3, "is_polar": false, "nearest_neighbours_Å": {"Ag–Se": 2.57, "Te–Se": 2.7, "Ba–Se": 3.4}, "neighbours": {"Ag": "4 Se (2 at 2.57 and 2 at 2.92 Å, the nearest two 177° apart) and 1 Ag at 3.01 Å [AgSe₄, with angles of 86, 92, 135 and 177°]", "Ba": "8 Se (4 at 3.40 and 4 at 3.42 Å) [distorted BaSe₈ triangular dodecahedron]", "Te": "4 Se at 2.70 Å [TeSe₄ tetrahedron]", "Se": "2 Ag at 2.57 and 2.92 Å, 1 Te at 2.70 Å and 2 Ba at 3.40 and 3.42 Å"}, "lowest_mixture_of_other_formulas": [{"formula": "BaTeSe3", "space_group": "Pnma", "share_of_atoms": 0.625, "formation_energy_eV_per_atom": -1.033, "structure_is_by_analogy": true}, {"formula": "Ag2Se", "space_group": "P2_12_12_1", "share_of_atoms": 0.375, "formation_energy_eV_per_atom": -0.125, "structure_is_from": "the Materials Project"}], "energy_above_that_mixture_meV_per_atom": 126}, "notes_on_the_results": {"notes": ["The states at the Fermi level are averaged over about 0.1 eV. The mesh of k-points doesn't resolve so few, so they and the Sommerfeld coefficient are only rough.", "In a separate calculation of its elastic constants at 0 K, a strain lowered the structure's energy, so it came out mechanically unstable. These values are for it undistorted.", "Through its 4 Se, Ag shares edges with 4 Ba, and corners with 4 Ag (Ag–Se–Ag 153°) and 4 Te. Through its 8 Se, Ba shares edges with 8 Ag and 2 Te, and corners with 8 Ba and 4 Te. Through its 4 Se, Te shares edges with 2 Ba, and corners with 8 Ag and 4 Ba.", "No moments survive from a start with parallel spins.", "Any gap is under 0.05 eV, as the valence and conduction bands touch or nearly do.", "With spin–orbit coupling it has no gap, as the valence and conduction bands overlap by at least 0.02 eV. Without it there is none, as they overlap by at least 0.02 eV. The two overlaps come from different k-points, so a change in them needn't all be the coupling's."], "on_the_method": {"known_error": "On compounds with a large volume per atom in our tests, it missed measured formation enthalpies by 0.06 eV per atom and volumes by 1.7% on average. Its competing phases and elements may have used any of our builds. Put on one zero, their energies agreed within 0.13 meV per atom in nine of ten, but about one magnetic run in fifty ended in another state."}}, "run_times": {"relaxation_and_ground_state": ["The learned potential PET-MAD, first guess at the structure, which DFT may not use (8 atoms): 10 s on 4 vCPUs (AMD EPYC).", "r²SCAN+rVV10 single point, 5 runs (8 atoms): from 13 s (4×4×4 k-mesh, light settings) to 22 s (6×6×6 k-mesh) on 4 vCPUs (AMD EPYC), summing to 86 s.", "r²SCAN+rVV10 relaxation (8 atoms, 96 k-points, 6 steps): 13 s on 16 vCPUs (AMD EPYC).", "r²SCAN+rVV10 single point with band energies, 2 runs (8 atoms, 108 k-points): 14 s (bands at 107 k-points) and 44 s (bands at 542 k-points) on 16 vCPUs (AMD EPYC).", "r²SCAN+rVV10 single point with band energies, 3 runs (8 atoms, 108 k-points): from 16 s (bands at 11 k-points) to 19 s (bands at 22 k-points) on 4 vCPUs (AMD EPYC), summing to 53 s.", "r²SCAN+rVV10 single point with density of states (8 atoms, 96 k-points, 768-point k-mesh for the density of states): 21 s on 16 vCPUs (AMD EPYC).", "r²SCAN+rVV10+SOC single point with density of states (8 atoms, 96 k-points, 768-point k-mesh for the density of states): 1.7 min on 16 vCPUs (AMD EPYC).", "r²SCAN+rVV10+SOC single point with band energies (8 atoms, 96 k-points, bands at 11 k-points): 17 s on 16 vCPUs (AMD EPYC).", "Together these used 66 vCPU-minutes."]}}